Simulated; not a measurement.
{"formula": "Cu2HgSnSe3S", "space_group": "Cm", "property": "surface energy and work function", "of": {"face": "(1 1 0)", "terminations": ["half a plane of Hg, with Se at 0.57 Å beneath it as cut", "half a plane of Hg, with Se at 0.63 Å beneath it as cut"]}, "method": {"name": "r²SCAN on a slab", "program": "dft", "known_error": "In our r²SCAN tests, work functions were 0.2 eV too low on average and up to 0.7 (37 faces of 16 crystals), and five elements' mean surface energies within 21% of measurement; compounds' are untested."}, "notes": ["The surface stress is rough: in our test on one face of a metal, it went from 0.8 to 1.9 N/m with the mesh and the thickness.", "The cut leaves half of one plane on each side, and a face that ends in a whole plane can have very different values.", "The cut breaks 5.4 Cu–Se (2.43 to 2.45 Å), 4.1 Hg–Se (2.67 to 2.68 Å) and 1.4 Hg–S (2.61 Å) bonds per nm², for the two new faces together.", "The slab's two sides differ, so its energy and stress are their means, and any pair of numbers is in the order of the terminations.", "The slab is bare and stoichiometric. A learned potential (PET-OMat) chose its cut and starting positions, from which r²SCAN relaxed it, with its middle held. A reconstruction may have been missed, and no other thickness was tried.", "The values leave out spin–orbit coupling.", "The remaining notes are on the crystal's structure and ground state.", "r²SCAN puts Cu's and Ag's filled d levels too high, so such a compound's gap is typically 0.6 to 1.1 eV too narrow, and can close."], "caution": "Some of these results are doubtful; see the notes after them.", "values": {"mean_surface_energy_J_per_m2": 0.37, "work_function_eV": null, "mean_tensile_surface_stress_averaged_over_directions_N_per_m": 0.0, "outer_atoms_move_out_from_slab_middle_A": [{"Hg": -1.01}, {"Hg": -1.05}]}, "structure": {"cell": {"a": 8.185, "b": 8.199, "c": 6.979, "beta": 125.59}, "sites": [["Cu", "4b", 0, 0.2354, 0], ["Hg", "2a", 0.4898, 0, 0.4815], ["Sn", "2a", 0.9987, 0, 0.4839], ["Se", "2a", 0.611, 0, 0.1987], ["Se", "4b", 0.1371, 0.2431, 0.7715], ["S", "2a", 0.0982, 0, 0.2107]], "relaxed_in": "r²SCAN", "starting_structure": "a calculated one from the Open Quantum Materials Database", "slab": {"atoms": 48, "thickness_A": 15.5, "surface_cell": {"a": 6.98, "b": 10.79, "gamma": 101.8}}}, "ground_state": {"method": "r²SCAN", "program": "dft", "energy_above_hull_meV_per_atom": 11, "magnetic_order": "none"}, "notes_on_the_results": {"notes": ["The crystal has next to no gap, but the slab has one of 0.21 eV, and its Fermi level is taken at the middle of that. So its levels are unreliable, and aren't given as values.", "Relaxing moves Hg atoms by up to 1.1 Å, so the values are of a face that has rearranged, and may no longer end as it was cut.", "The atoms of so soft a crystal can stay where the learned potential left them, with forces under the limit, so the outer atoms' moves are unsure.", "Another cut of this face gives 0.48 J/m², as the mean of its two sides."]}, "run_times": {"this_property": ["The learned potential PET-OMat, first guess at the structure, which DFT may not use (8 atoms): 6 s on 4 vCPUs (AMD EPYC).", "The learned potential PET-OMat, screening and relaxations of candidate slabs, 3 runs (at most 112 atoms): from 41 s (1 face) to 4.0 min (13 faces) on 16 vCPUs (Intel Xeon), summing to 5.5 min.", "r²SCAN relaxation in a fixed cell, 6 runs (cell with vacuum): from 2.3 min (24 atoms, 49 k-points, 6 steps) to 4.7 min (48 atoms, 24 k-points, 6 steps) on 16 vCPUs (AMD EPYC), summing to 21 min.", "r²SCAN single point, 12 runs: from 42 s (8 atoms, 1,200 k-points) to 5.3 min (48 atoms, 50 k-points, cell with vacuum) on 16 vCPUs (AMD EPYC), summing to 29 min.", "r²SCAN single point with band energies, 3 runs (cell with vacuum): from 2.9 min (24 atoms, 100 k-points, bands at 38 k-points) to 4.7 min (48 atoms, 48 k-points, bands at 17 k-points) on 16 vCPUs (AMD EPYC), summing to 12 min.", "Together these used 18 vCPU-hours.", "These runs were for 6 cuts of its faces together."]}}